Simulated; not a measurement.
{"subject": "A step of wet etching: the Zr–O bond of Zr(OSiH₃)₂(OH)–OSiH₃, attacked in water by OH⁻, with 3 further water molecules", "context": "The cluster is a free molecule that stands for one site of a silicate of Zr, with no lattice to hold it. A metal starts with at most four neighbours here, fewer than it has in many solids, and so may react far more easily than its film. Its levels include its uptake of water, which is taken to be fast, so they aren't like for like with a nonmetal's. It can take up only the case's own few waters, which it shares with any second metal, so it may still have too few. The etchant is met in TMAH, KOH and ammonia baths. Clusters and etchants are crossed systematically, so this needn't be a workable etch, and one step's rate isn't a film's etch rate.", "cluster_smiles": "[OH][Zr:1]([O][SiH3])([O][SiH3])[O:2][SiH3]", "etchant_smiles": "[OH-:3]", "numbered_atoms": "1 is the centre, 2 leaves it, and 3 or an atom like it attacks. Protons on N, O, S and halogens are free to move, so the names are of the starting forms.", "total_charge": -1, "method": {"search": "A learned potential (OrbMol-v2), with a correction for the solvent that we fitted to DFT, searched at random for the complexes, intermediates and saddles, with protons passing directly or by way of the other molecules. It kept only paths on which the named etchant breaks the named bond, though a water may bind the centre too, and which leave the cluster's other bonds whole. So an attack by another of the molecules, on another bond or on a capping group may be faster. It also left out structures with a further bridge to a metal, which can be much lower. Most of that search ran on a quicker network that we taught to copy the potential, which then refined the lowest. A second search tried more of the waters on each metal, and other ways of sharing them and their protons, at the minima and saddles of the likelier paths, and a third did so again at those that then seemed to decide the barrier. DFT converged those that seemed clearly lower, and ωB97M-V chose among them. B3LYP-D4 binds each of a metal's ligands about 10 kJ/mol more weakly than ωB97M-V. That, and its liking for H₃O⁺, were then allowed for in choosing those forms, the paths and the side wells. All structures are closed shells, so no path by way of radicals, or of the solid's own electrons and holes, was searched.", "structures_and_vibrations": "B3LYP-D4 in PySCF, in a C-PCM continuum of water with SMD's radii (but at least 2 Å for metals), then converged the lowest candidates, followed each saddle downhill to both its ends by relaxations in short steps, and gave the vibrations, by differences of its forces. Its basis is def2-SVP on H to F, and def2-TZVP on heavier atoms without the main groups' f functions, with diffuse functions on N, chalcogens and halogens. Every structure, vibration and energy here is from DFT or beyond. ", "energies": "Final energies are single points by PySCF, in the def2-TZVPD basis with density fitting, in SMD's continuum of water at 25 °C, with SMD18's radii for Br and I and at least 2 Å for each metal. Elements past Kr have def2's scalar-relativistic core potentials, and there is no other relativity, no spin–orbit coupling and no counterpoise correction. The second continuum is C-PCM, with 1.2 times the van der Waals radii (1.32 Å for H, and at least 2.4 Å for metals) and no surface tensions. The values in a vacuum are on the same structures. There most ions with two or more negative charges don't bind their last electrons, which only the basis holds in. CCSD(T) is a composite estimate of its basis limit in a vacuum, with ωB97M-V's solvation energy added: Hartree–Fock in quadruple zeta, MP2's correlation extrapolated from triple and quadruple zeta (both by PySCF), and Psi4's DLPNO-CCSD(T) less its local MP2 in triple zeta, with its normal cut-offs, but for a tight one on pairs and looser ones on triples. The bases are jun-cc-pV(n+d)Z for H, B to F and Al to Cl, cc-pwCVnZ for the d block, and aug-cc-pwCVnZ less its highest diffuse shell for the heavier p block, with core potentials from Cu on. The d block's outer cores and the heavier p block's d shells are correlated, and other cores are frozen. On 14 small reactions of ours, the local approximation was 0.014 eV (0.6% of their mean size) from canonical CCSD(T) on average, and at most 0.04 eV (3%), and bound every complex a little too weakly.", "charges_and_bond_orders": "Charges, Wiberg's bond orders (both in intrinsic atomic orbitals) and frontier levels are ωB97M-V's in SMD. Atoms are numbered by their lines in that point's own structure, and angles are in degrees.", "free_energies": "A free energy adds to each method's energy the zero-point and thermal terms of a rigid rotor and harmonic oscillator, with Grimme's free-rotor entropy for soft modes, at 1 mol/L. Each state is the lowest arrangement that was found for it, with no symmetry number or entropy of conformers, so values are for one bond. Changes of conformer and of hydrogen bonds, the moves of protons away from an intermediate's centre or within the reactants' and products' complexes, and a metal's uptake of water are all taken to be fast.", "barriers_and_rates": "The barrier is the largest rise in free energy along the path, from the separate reactants, their complex, or any intermediate that is reached before that rise's top. B3LYP-D4, with estimated thermal terms, judges which minima off the path are so reached. But where such a minimum seemed deep enough to raise the barrier, and its way in lay within about 30 kJ/mol of that top, ωB97M-V at 25 °C settles it for all methods. Every method's barrier is along the path that is lowest by ωB97M-V, which needn't be its own lowest. Rates are Eyring's, with no tunnelling or recrossing. The continuum is that of pure water at 25 °C at every temperature, which is a rough stand-in for a hot or concentrated bath, and its own entropy is counted in the energy. Bringing molecules together costs a gas's entropy here, so a barrier from the separate reactants probably grows too fast with temperature, by roughly 15 kJ/mol in 100 K, and these rates give no reliable activation energy."}, "known_errors": "These calculations missed their check against measurements, in every method. On 31 measured rates of molecules in water, ωB97M-V's barriers are 13 kJ/mol (17%) off on average, which is over a hundredfold in rate. It orders 49 of 53 clearly different pairs of molecules' rates rightly, but its differences are about as far off as the measured ones are large. Against 19 etch rates of Si, Ge and their compounds, each taken as one site's barrier, it's 27 kJ/mol (30%) off, and orders only 16 of 21 clear pairs rightly, so it doesn't predict selectivities. Its 22 activation energies are 30 kJ/mol (51%) too low on average. No molecule tested an oxidation, fluoride's attack on Si, or any bond of Si or Ge but Si–O, and nothing tested HfO₂, ZrO₂, a low-k film or any III–V compound but AlN. For metals, ωB97M-V's barriers are 15 kJ/mol (29%) too low on average for eight exchanges on dissolved Al and Ga. Against nine etch rates of metals' oxides they are 44 (54%) too low, and order only 8 of 14 clear pairs rightly. Water's own path also runs in such a bath, so a barrier above water's doesn't mean that this etchant slows the step. In our own tests, three new searches in place of the one, with an earlier and less thorough way of following them up, moved 102 barriers by 4 kJ/mol (6%) on average, 13 of them by over 10, and by at most 26. Converging and vibrating the structures again in a triple-zeta basis on every atom moved 21 smaller cases' barriers by 1.2 kJ/mol (1.4%) on average, and by at most 4. The forces leave out the grid's response. Adding it, on a finer grid, moved 34 structures' free energies by 0.3 kJ/mol on average (0.4% of a typical barrier), and by at most 3.", "separate_reactants": {"about": "The zero of every level is the cluster alone at 1 mol/L, and the etchant together with its waters at 1 mol/L, each in the continuum. Its metal has taken up no more water there, so the other levels include any that it then binds.", "cluster": {"centre": "Zr2", "centre's_charge": 1.85, "centre's_neighbours": [{"atoms": "Zr2–O7", "group": "O(Si), which leaves", "length_ang": 1.971, "bond_order": 0.85, "charge": -0.94, "hydrogen_bonds_accepted": 0}, {"atoms": "Zr2–O1", "group": "OH", "length_ang": 1.984, "bond_order": 0.89, "charge": -0.85, "hydrogen_bonds_accepted": 0, "angle_from_the_leaving_atom": 111}, {"atoms": "Zr2–O3", "group": "O(Si)", "length_ang": 1.972, "bond_order": 0.85, "charge": -0.94, "hydrogen_bonds_accepted": 0, "angle_from_the_leaving_atom": 108}, {"atoms": "Zr2–O5", "group": "O(Si)", "length_ang": 1.974, "bond_order": 0.86, "charge": -0.93, "hydrogen_bonds_accepted": 0, "angle_from_the_leaving_atom": 110}], "highest_filled_eV": -10.666, "lowest_empty_eV": 0.577, "imaginary_modes_counted_as_real_per_cm": ["10i"]}, "etchant_with_its_waters": {"molecules": "OH⁻ + 3 H₂O", "highest_filled_eV": -9.85}}, "mechanism": "hydrolysis, in which the metal's uptake of water isn't counted as a step of its own", "lowest_path_found": [{"point": "the reactants' complex", "molecules": "Si₃ZrH₁₃O₆⁻ + 2 H₂O", "free_energy_at_25_C_kJ_per_mol": {"ωB97M-V": -68.7, "PBE0-D3(BJ)": -50.3, "r²SCAN-D4": -65.7, "LC-ωPBE-D3(BJ)": -60.9, "ωB97M-V in C-PCM": -97.6}, "energy_without_thermal_terms_by_ωB97M-V_kJ_per_mol": -159.3, "centre": "Zr2", "centre's_charge": 1.67, "centre's_neighbours": [{"atoms": "Zr2–O7", "group": "O(Si), which leaves", "length_ang": 2.08, "bond_order": 0.64, "charge": -1.0, "hydrogen_bonds_accepted": 0}, {"atoms": "Zr2–O1", "group": "OH", "length_ang": 2.031, "bond_order": 0.8, "charge": -0.89, "hydrogen_bonds_accepted": 0, "angle_from_the_leaving_atom": 96}, {"atoms": "Zr2–O3", "group": "O(Si)", "length_ang": 2.076, "bond_order": 0.63, "charge": -0.99, "hydrogen_bonds_accepted": 0, "angle_from_the_leaving_atom": 88}, {"atoms": "Zr2–O5", "group": "O(Si)", "length_ang": 2.065, "bond_order": 0.67, "charge": -0.98, "hydrogen_bonds_accepted": 0, "angle_from_the_leaving_atom": 171}, {"atoms": "Zr2–O10", "group": "OH", "length_ang": 2.101, "bond_order": 0.62, "charge": -0.88, "hydrogen_bonds_accepted": 1, "angle_from_the_leaving_atom": 89}, {"atoms": "Zr2–O11", "group": "OH₂", "length_ang": 2.381, "bond_order": 0.26, "charge": -0.73, "hydrogen_bonds_accepted": 0, "angle_from_the_leaving_atom": 84}]}, {"point": "saddle 1", "what": "Between the two ends of its descents, Zr2–O7 breaks.", "unstable_mode_per_cm": "29i", "that_mode_mostly_changes": ["Zr2–O7"], "free_energy_at_25_C_kJ_per_mol": {"ωB97M-V": -15.1, "PBE0-D3(BJ)": -3.6, "r²SCAN-D4": -14.1, "LC-ωPBE-D3(BJ)": -10.3, "ωB97M-V in C-PCM": -34.5}, "energy_without_thermal_terms_by_ωB97M-V_kJ_per_mol": -106.1, "centre": "Zr2", "centre's_charge": 1.74, "centre's_neighbours": [{"atoms": "Zr2–O7", "group": "OH(Si), which leaves", "length_ang": 3.402, "bond_order": 0.03, "charge": -0.89, "hydrogen_bonds_accepted": 1}, {"atoms": "Zr2–O1", "group": "OH", "length_ang": 2.102, "bond_order": 0.62, "charge": -0.91, "hydrogen_bonds_accepted": 1, "angle_from_the_leaving_atom": 91}, {"atoms": "Zr2–O3", "group": "O(Si)", "length_ang": 2.044, "bond_order": 0.71, "charge": -0.96, "hydrogen_bonds_accepted": 0, "angle_from_the_leaving_atom": 77}, {"atoms": "Zr2–O5", "group": "O(Si)", "length_ang": 2.037, "bond_order": 0.69, "charge": -0.97, "hydrogen_bonds_accepted": 0, "angle_from_the_leaving_atom": 70}, {"atoms": "Zr2–O9", "group": "OH", "length_ang": 2.086, "bond_order": 0.64, "charge": -0.88, "hydrogen_bonds_accepted": 1, "angle_from_the_leaving_atom": 72}, {"atoms": "Zr2–O10", "group": "OH", "length_ang": 2.007, "bond_order": 0.86, "charge": -0.87, "hydrogen_bonds_accepted": 0, "angle_from_the_leaving_atom": 172}]}, {"point": "the products' complex", "molecules": "Si₂ZrH₁₁O₆⁻ + SiH₄O + H₂O", "free_energy_at_25_C_kJ_per_mol": {"ωB97M-V": -42.2, "PBE0-D3(BJ)": -25.0, "r²SCAN-D4": -41.5, "LC-ωPBE-D3(BJ)": -33.7, "ωB97M-V in C-PCM": -69.1}, "energy_without_thermal_terms_by_ωB97M-V_kJ_per_mol": -133.7, "centre": "Zr2", "centre's_charge": 1.7, "centre's_neighbours": [{"atoms": "Zr2–O7", "group": "OH(Si), which leaves", "length_ang": 3.763, "bond_order": 0, "charge": -0.94, "hydrogen_bonds_accepted": 1}, {"atoms": "Zr2–O1", "group": "OH", "length_ang": 2.025, "bond_order": 0.82, "charge": -0.88, "hydrogen_bonds_accepted": 0}, {"atoms": "Zr2–O3", "group": "O(Si)", "length_ang": 2.053, "bond_order": 0.69, "charge": -0.98, "hydrogen_bonds_accepted": 0}, {"atoms": "Zr2–O5", "group": "O(Si)", "length_ang": 2.054, "bond_order": 0.69, "charge": -0.97, "hydrogen_bonds_accepted": 0}, {"atoms": "Zr2–O9", "group": "OH", "length_ang": 2.14, "bond_order": 0.55, "charge": -0.88, "hydrogen_bonds_accepted": 1}, {"atoms": "Zr2–O10", "group": "OH₂", "length_ang": 2.386, "bond_order": 0.26, "charge": -0.74, "hydrogen_bonds_accepted": 0}, {"atoms": "Zr2–O12", "group": "OH", "length_ang": 2.113, "bond_order": 0.6, "charge": -0.9, "hydrogen_bonds_accepted": 1}]}], "barrier": {"at_25_C_kJ_per_mol": {"ωB97M-V": 53.6, "PBE0-D3(BJ)": 46.7, "r²SCAN-D4": 51.6, "LC-ωPBE-D3(BJ)": 50.7, "ωB97M-V in C-PCM": 63.1}, "range_over_the_methods_kJ_per_mol": 16.4, "that_range_as_percent_of_ωB97M-V's_barrier": 31, "by_ωB97M-V_it_runs": "from the reactants' complex to saddle 1", "its_parts_by_ωB97M-V_kJ_per_mol": {"energy_in_a_vacuum": 57.9, "the_continuum": -4.6, "zero_point_energy": -2.2, "thermal_enthalpy": -2.8, "minus_T_times_entropy": 5.3}, "the_same_rise_by_the_structures'_B3LYP-D4_kJ_per_mol": 50.8}, "rates": [{"celsius": 25, "barrier_by_ωB97M-V_kJ_per_mol": 53.6, "log10_of_the_rate_per_second_with_1_mol_per_L_of_etchant": {"ωB97M-V": 3.4, "PBE0-D3(BJ)": 4.6, "r²SCAN-D4": 3.8, "LC-ωPBE-D3(BJ)": 3.9, "ωB97M-V in C-PCM": 1.7}}, {"celsius": 80, "barrier_by_ωB97M-V_kJ_per_mol": 54.4, "log10_of_the_rate_per_second_with_1_mol_per_L_of_etchant": {"ωB97M-V": 4.8, "PBE0-D3(BJ)": 5.8, "r²SCAN-D4": 5.1, "LC-ωPBE-D3(BJ)": 5.3, "ωB97M-V in C-PCM": 3.4}}], "net_reaction": {"about": "That bond's reaction with the neutral reagent, between separate molecules in the continuum with no explicit water, each at 1 mol/L but for water, which is pure. Against eight measured equilibria, ωB97M-V's net reactions are 28 kJ/mol (109%) too favourable for the four in which HF replaces a borate's OH, and 6 (47%) off on average for the rest.", "smiles": "O + [OH][Zr]([O][SiH3])([O][SiH3])[O][SiH3] >> O[SiH3] + [OH][Zr]([OH])([O][SiH3])[O][SiH3]", "free_energy_at_25_C_kJ_per_mol": {"ωB97M-V": 18.8, "PBE0-D3(BJ)": 19.9, "r²SCAN-D4": 18.4, "LC-ωPBE-D3(BJ)": 20.7, "CCSD(T)": 22.2, "ωB97M-V in C-PCM": 19.3}, "energy_without_thermal_terms_by_ωB97M-V_kJ_per_mol": 31.9}, "starts_in_the_search": 11687, "doubts": ["Some of these results are doubtful; see the notes after them."], "series": ["M(OSiH₃)₂(OH)–OSiH₃, in which what changes is the element M", "Zr(OSiH₃)₂(OH)–OSiH₃ with each etchant"], "structures_ang": {"the separate cluster": ["O -0.177 1.186 2.701", "Zr -0.096 0.355 0.902", "O -0.462 1.687 -0.505", "Si -0.640 2.580 -1.862", "O -1.450 -1.080 0.839", "Si -2.496 -2.246 0.376", "O 1.692 -0.404 0.566", "Si 3.131 -1.044 0.136", "H 0.309 1.961 3.020", "H -0.768 4.020 -1.515", "H 0.538 2.410 -2.753", "H -1.858 2.160 -2.602", "H -1.784 -3.538 0.197", "H -3.550 -2.425 1.408", "H -3.148 -1.882 -0.909", "H 2.962 -2.459 -0.288", "H 4.076 -1.004 1.283", "H 3.722 -0.279 -0.993"], "the reactants' complex": ["O -0.842 -1.376 2.706", "Zr -0.023 -0.419 1.113", "O -0.004 -2.012 -0.217", "Si 0.218 -2.691 -1.665", "O -1.848 0.214 0.383", "Si -2.816 0.374 -0.905", "O 1.950 -0.876 1.588", "Si 3.156 -1.850 1.116", "O -1.134 3.535 1.017", "O 0.238 1.487 1.958", "O 0.929 0.681 -0.772", "O -0.157 3.029 -1.453", "H -0.336 -1.883 3.356", "H -1.068 -3.127 -2.279", "H 0.856 -1.730 -2.618", "H 1.105 -3.887 -1.591", "H -2.095 0.110 -2.183", "H -3.385 1.750 -0.993", "H -3.966 -0.574 -0.843", "H 2.906 -3.273 1.487", "H 3.363 -1.812 -0.361", "H 4.445 -1.452 1.751", "H -2.072 3.308 1.098", "H -0.640 2.756 1.422", "H 1.115 1.783 2.239", "H 0.517 1.540 -1.072", "H 1.059 0.151 -1.574", "H -0.601 3.280 -0.599", "H -0.869 2.962 -2.107"], "saddle 1": ["O -0.492 -2.055 1.968", "Zr -0.677 -1.486 -0.047", "O -0.420 -0.736 -1.930", "Si -0.134 0.118 -3.274", "O -1.749 0.145 0.533", "Si -2.576 1.013 1.624", "O 1.390 1.173 0.437", "Si 0.674 2.589 -0.008", "O 1.292 -2.166 -0.160", "O -1.976 -2.920 -0.579", "O 3.031 -0.356 -0.955", "O 1.341 -0.200 2.870", "H -1.254 -1.950 2.555", "H -0.128 -0.765 -4.476", "H 1.190 0.802 -3.221", "H -1.171 1.164 -3.496", "H -2.975 2.333 1.062", "H -1.774 1.268 2.853", "H -3.822 0.309 2.042", "H -0.223 2.428 -1.177", "H -0.111 3.051 1.159", "H 1.697 3.614 -0.349", "H 2.970 -0.244 -1.916", "H -2.301 -3.568 0.064", "H 1.658 -2.583 0.634", "H 2.414 -1.118 -0.730", "H 2.039 0.700 -0.161", "H 0.695 -0.906 2.619", "H 1.390 0.348 2.058"], "the products' complex": ["O -1.013 2.541 2.060", "Zr -0.571 1.189 0.618", "O -2.470 0.482 0.283", "Si -3.444 -0.596 -0.434", "O -0.046 -0.335 1.892", "Si -0.077 -1.912 2.260", "O 2.618 -0.433 -0.549", "Si 3.532 -1.480 0.333", "O 1.522 1.609 0.470", "O -0.071 -0.459 -1.033", "O -0.917 0.971 -3.200", "O -0.835 2.493 -1.023", "H -1.433 3.398 1.907", "H -3.552 -0.356 -1.901", "H -2.965 -1.995 -0.246", "H -4.821 -0.519 0.131", "H 0.495 -2.751 1.169", "H -1.469 -2.389 2.501", "H 0.709 -2.191 3.495", "H 4.977 -1.136 0.247", "H 3.138 -1.464 1.766", "H 3.338 -2.843 -0.218", "H 1.781 2.402 -0.021", "H 0.897 -0.636 -1.019", "H -0.284 -0.106 -1.932", "H -0.911 1.646 -2.457", "H -0.225 1.262 -3.813", "H 2.264 0.435 -0.109", "H -0.165 3.173 -1.178"]}, "notes_on_the_results": {"doubts": ["For saddle 1: the surface is so flat that the vibrations don't confirm it as a saddle."]}, "run_times": ["search by a learned potential (OrbMol-v2) plus a model of solvation (29 atoms): 647 s on 32 vCPUs (AMD EPYC).", "convergence of saddles, with the descents to their ends, by B3LYP-D4 in C-PCM water, in PySCF (29 atoms): 1,090 s on 16 vCPUs (AMD EPYC).", "relaxation of the lowest candidates by B3LYP-D4 in C-PCM water, in PySCF, 2 runs (29 atoms): 795 to 886 s each on 16 vCPUs (AMD EPYC, Intel Xeon).", "search by a learned potential (OrbMol-v2) plus a model of solvation, 6 runs (11 to 29 atoms): 133 to 866 s each on 16 vCPUs (AMD EPYC, Intel Xeon).", "vibrations by B3LYP-D4 in C-PCM water, in PySCF, 3 runs (29 atoms): 843 to 979 s each on 32 vCPUs (AMD EPYC, Intel Xeon).", "def2-TZVPD single points in PySCF, in four functionals in SMD water, and in ωB97M-V also in C-PCM and a vacuum, 3 runs (29 atoms): 861 to 966 s each on 8 vCPUs (AMD EPYC).", "relaxation of the lowest candidates by B3LYP-D4 in C-PCM water, in PySCF, 2 runs (15 to 18 atoms): 261 to 265 s each on 8 vCPUs (AMD EPYC).", "vibrations by B3LYP-D4 in C-PCM water, in PySCF, 2 runs (15 to 18 atoms): 241 to 280 s each on 16 vCPUs (AMD EPYC, Intel Xeon).", "relaxation of the lowest candidates by B3LYP-D4 in C-PCM water, in PySCF, 3 runs (3 to 11 atoms): 17 to 108 s each on 4 vCPUs (AMD EPYC).", "vibrations by B3LYP-D4 in C-PCM water, in PySCF, 3 runs (3 to 11 atoms): 7 to 101 s each on 4 vCPUs (AMD EPYC).", "search by a learned potential (OrbMol-v2) plus a model of solvation, 2 runs (3 to 6 atoms): 10 to 18 s each on 4 vCPUs (AMD EPYC).", "def2-TZVPD single points in PySCF, in four functionals in SMD water, and in ωB97M-V also in C-PCM and a vacuum, 5 runs (3 to 18 atoms): 18 to 545 s each on 4 vCPUs (AMD EPYC)."]}